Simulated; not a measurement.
{"formula": "CuFeS2", "space_group": "I-42d", "property": "magnetocrystalline anisotropy and orbital moments", "method": {"name": "r²SCAN with spin–orbit coupling, in the projected form, by second variation, without the spins' canting", "program": "dft", "known_error": "On insulators with first-row d³ or high-spin d⁵ ions in our tests, it missed the measured anisotropy by up to 0.35 meV per magnetic atom. On eight of those in the DFT code, second variation missed by up to 0.13 meV, which was half of that crystal's measured value, and gave the wrong sign for one with a tiny anisotropy. r²SCAN has no unique form for spins that can tilt. On 60 random magnets with small cells, in the DFT code but with older PAW data and coarser k-meshes, the spin–orbit part in its multicollinear form, which we trust less, differed from the projected form's by a median of 21%, and had the other sign for 6."}, "notes": ["In the calculated order, spins are opposed in all of the Fe–Fe pairs at 3.70 Å and in none at 5.26 Å. The real crystal's pattern can be another.", "The anisotropy is for 0 K, and includes the dipolar energy. We haven't tested the orbital moments against measurements.", "The remaining notes are on the crystal's structure and ground state.", "r²SCAN's large moments can open a gap in a chalcogenide or pnictide of Fe, Co or Ni that is really a metal, as FeSe is, though a real gap may also be over twice as wide.", "r²SCAN can choose the wrong magnetic order, or give one to a crystal that really has none."], "structure": {"cell": {"a": 5.262, "c": 10.398}, "sites": [["Cu", "4a", 0, 0, 0], ["Fe", "4b", 0, 0, 0.5], ["S", "8d", 0.2548, 0.25, 0.125]], "relaxed_in": "r²SCAN", "starting_structure": "a measured one from the Crystallography Open Database"}, "values": {"anisotropy_constant_MJ_per_m3": 0.2, "anisotropy_energy_meV_per_magnetic_atom": 0.089, "easy_axis": "c", "direction_is_clear_of_the_known_error": false, "orbital_moments_μB": {"spins along c": {"Fe": 0.04}, "spins along [1 −1 0]": {"Fe": 0.038}}}, "measured": ["The measured direction of the moments of its Fe atoms is along c, at room temperature, by neutron diffraction, on a powder (Engin et al., Journal of Solid State Chemistry, 2011).", "A measured direction is that of the real order, which may not be the calculated one, and can change with temperature."], "ground_state": {"method": "r²SCAN", "program": "dft", "energy_above_hull_meV_per_atom": 0, "magnetic_order": "antiferromagnetic"}, "notes_on_the_results": {"notes": ["Spin–orbit coupling is added to the collinear state by second variation. In r²SCAN the spin moments within atomic spheres are Fe ±3.37 μB. Without spin–orbit coupling, and on a rough k-mesh, the gap is about 0.6 eV.", "The easiest direction comes out as c. Spins along [1 −1 0] cost 0.089 meV per magnetic atom more, and along [110], the hardest, 0.089. The barrier between the first two is K = 0.198 MJ/m³, to within about 0.006 from the k-points and their smearing. In our tests on insulators semilocal functionals have missed by as much as this K, so which direction is easiest is in some doubt. The order has less symmetry than the crystal, and these directions are for one of its domains.", "In meV per magnetic atom, the energy along [1 −1 0] less that along c is made of +0.104 from spin–orbit coupling in second variation and −0.015 from the dipolar fields between the atoms (without a sample's shape). Half the change in each element's spin–orbit energy is Cu +0.041, Fe +0.071, S −0.009. That splits what two elements cause together equally between them, and would add up to the first part if second order were exact.", "Orbital moments are means over a site's atoms, projected on orthogonalised (Löwdin) atomic orbitals, in second variation, and positive where parallel to the atom's spin.", "The dipolar part is summed over the spin density of the run without spin–orbit coupling. It leaves out each atom's field on itself, taking an atom to be all the points that lie nearest to it. With touching spheres as the atoms, it would be −0.014 meV per magnetic atom, in place of −0.015.", "In its projected form, r²SCAN sees the spin density only along the direction that is being tested, so a tilt of the spins away from that direction has no exchange field. Symmetry lets the spins cant when they lie along some of these directions. The projected form leaves out the energy of that canting, which can exceed the whole anisotropy, and reverse its sign. Second variation in the multicollinear form, which includes canting but can also give an ion a false anisotropy, above all one of spin ½, would make the whole energy along [1 −1 0] less that along c +0.094 meV per magnetic atom, in place of +0.089.", "The finest k-mesh has 1,000 points, with a smearing of 0.05 eV. The directions are compared by their free energies at that smearing. The PAW data and the cutoff, of 561 eV, are the defaults of the DFT code."]}, "run_times": {"this_property": ["r²SCAN single point (8 atoms, 5×5×5 k-mesh, spin-polarised): 23 s on 4 vCPUs (Intel Xeon).", "NumPy and SciPy, dipolar sum over the spin density: 4 s on 4 vCPUs (Intel Xeon).", "r²SCAN single point with force-theorem magnetic anisotropy, continued from the converged state, 2 runs (8 atoms, 5×5×5 k-mesh, 10×10×10 k-mesh for the non-self-consistent bands, spin-polarised): 3.5 to 4.2 min each on 4 vCPUs (Intel Xeon).", "Together these used 33 vCPU-minutes."]}}